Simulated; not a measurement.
{"formula": "Y2FePdC", "space_group": "P4/mmm", "property": "band gap", "method": {"name": "HSE06, without phonons or spin–orbit coupling", "program": "dft", "known_error": "In our tests HSE06 closed several narrow gaps, of up to 0.3 eV, and an optical one of 0.75 eV. A zero can also be false where the real crystal has a lower symmetry."}, "notes": ["The remaining notes are on the crystal's structure and ground state.", "r²SCAN puts the magnetic metals Cr, Fe and Co too low in energy beside many of their compounds, so one that has been made can seem unstable, most of all where that element is among its competing phases.", "r²SCAN can give a metal moments that are too large, or that the real one lacks, and can choose the wrong order."], "values": {"band_gap_eV": 0.0}, "structure": {"cell": {"a": 4.959, "c": 3.69}, "sites": [["Y", "2e", 0, 0.5, 0.5], ["Fe", "1a", 0, 0, 0], ["Pd", "1c", 0.5, 0.5, 0], ["C", "1b", 0, 0, 0.5]], "relaxed_in": "r²SCAN", "starting_structure": "a calculated one from the Alexandria database"}, "ground_state": {"method": "r²SCAN", "program": "dft", "energy_above_hull_meV_per_atom": 40, "band_gap_eV": 0.0, "magnetic_order": "antiferromagnetic"}, "run_times": {"this_property": ["HSE06 single point with band energies (10 atoms, 108 k-points, bands at 10 k-points, spin-polarised): 74 s on 16 vCPUs (AMD EPYC).", "HSE06 single point (10 atoms, 108 k-points, spin-polarised): 56 s on 16 vCPUs (AMD EPYC).", "Together these used 35 vCPU-minutes."]}}